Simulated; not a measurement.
{"formula": "LuAlO3", "space_group": "Imma", "property": "Seebeck coefficient against doping and temperature", "of": {"carriers": "electrons"}, "method": {"name": "Boltzmann equation at a constant relaxation time, on r²SCAN's bands with spin–orbit coupling", "program": "The DFT code and BoltzTraP2 26.3.1", "known_error": "In our only tests with gaps over 1 eV in r²SCAN, on three oxides and TiCoSb, whose gaps reach 2.2 eV, it fell short of all 14 measured coefficients, typically by a third."}, "notes": ["BoltzTraP2 interpolated the bands from 166 k-points that symmetry leaves distinct, and misses further points near the edges by about 1 meV.", "Each mass is that of one parabolic band with as many electrons and the same conductivity or Seebeck coefficient.", "The values without an axis are for grains of all orientations side by side.", "While one sign of carrier conducts, the coefficient depends on how the relaxation time changes with energy, and not on its length. The second set of values has scattering in proportion to the density of states, which in doped crystals missed measurements by more, nearly always falling short, and sometimes had the wrong sign.", "The highest power factor is sought among the dopings of 10¹⁷ to 10²¹ per cm³ that give the coefficient the carriers' own sign, and leave the Fermi level within 0.5 eV of the gap.", "Doping only moves the Fermi level in the static crystal's bands, which is crude at 10²¹ per cm³. Phonon drag and polarons are left out, and whether the crystal can be so doped or so heated isn't calculated.", "The remaining notes are on the crystal's structure and ground state.", "The gap in r²SCAN is typically 20 to 30% too narrow, by our tests."], "caution": "The crystal's structure or ground state is in some doubt; see the notes after the results.", "structure": {"cell": {"a": 5.167, "b": 7.413, "c": 5.179}, "sites": [["Lu", "4e", 0, 0.25, 0.48], ["Al", "4a", 0, 0, 0], ["O", "4e", 0, 0.25, 0.8997], ["O", "8g", 0.25, 0.0557, 0.25]], "relaxed_in": "r²SCAN", "starting_structure": "a guess, made by putting other elements into another crystal's structure, and relaxing or resizing it with learned potentials"}, "values": {"net_doping_per_cm3": [1e+18, 1e+19, 1e+20, 1e+21], "seebeck_coefficient_microvolt_per_K": {"300 K": [-452, -258, -96, -24], "600 K": [-544, -347, -164, -48], "900 K": [-598, -401, -211, -71]}, "seebeck_coefficient_with_scattering_by_density_of_states_microvolt_per_K": {"300 K": [-401, -211, -64, -10], "600 K": [-492, -297, -120, -22], "900 K": [-545, -348, -162, -34]}, "seebeck_coefficient_by_axis_microvolt_per_K": {"a": {"300 K": [-452, -258, -96, -24], "600 K": [-544, -347, -164, -48], "900 K": [-599, -401, -212, -70]}, "b": {"300 K": [-452, -258, -96, -24], "600 K": [-544, -348, -164, -49], "900 K": [-599, -402, -212, -72]}, "c": {"300 K": [-451, -257, -95, -23], "600 K": [-542, -345, -162, -47], "900 K": [-596, -399, -209, -69]}}, "conductivity_over_relaxation_time_1e18_per_ohm_m_s": {"300 K": [0.039, 0.39, 3.8, 31], "600 K": [0.038, 0.38, 3.7, 31], "900 K": [0.036, 0.36, 3.5, 31]}, "conductivity_over_relaxation_time_by_axis_1e18_per_ohm_m_s": {"a": {"300 K": [0.045, 0.45, 4.4, 36], "600 K": [0.043, 0.43, 4.2, 36], "900 K": [0.042, 0.42, 4.1, 35]}, "b": {"300 K": [0.047, 0.47, 4.5, 38], "600 K": [0.045, 0.45, 4.4, 38], "900 K": [0.044, 0.44, 4.3, 37]}, "c": {"300 K": [0.025, 0.25, 2.4, 19], "600 K": [0.024, 0.24, 2.3, 19], "900 K": [0.023, 0.23, 2.2, 19]}}, "fermi_level_above_the_conduction_band_bottom_eV": {"300 K": [-0.07, -0.01, 0.1, 0.44], "600 K": [-0.2, -0.08, 0.08, 0.43], "900 K": [-0.35, -0.16, 0.04, 0.42]}, "conductivity_mass_in_electron_masses": {"300 K": [0.72, 0.72, 0.75, 0.9], "600 K": [0.75, 0.75, 0.77, 0.91], "900 K": [0.78, 0.78, 0.8, 0.92]}, "seebeck_mass_in_electron_masses": {"300 K": [0.72, 0.73, 0.74, 0.8], "600 K": [0.74, 0.74, 0.75, 0.81], "900 K": [0.75, 0.75, 0.76, 0.81]}, "highest_power_factor_over_relaxation_time_1e10_W_per_m_K2_s": {"300 K": 3.6, "600 K": 10, "900 K": 18}, "doping_at_that_power_factor_per_cm3": {"300 K": 6e+19, "600 K": 2e+20, "900 K": 3e+20}, "seebeck_coefficient_at_that_power_factor_microvolt_per_K": {"300 K": -130, "600 K": -130, "900 K": -135}, "gap_of_these_bands_eV": 5.2}, "ground_state": {"method": "r²SCAN", "program": "dft", "energy_above_hull_meV_per_atom": 57, "magnetic_order": "none"}, "notes_on_the_results": {"notes": ["The bands have a gap of 5.20 eV, against a gap of 5.21 eV without spin–orbit coupling.", "Within 0.3 eV of their bottom, the conduction bands have minima at Γ (one valley).", "The remaining notes are on the crystal's structure and ground state.", "Another structure of this formula, one from the Materials Project in space group Pnma, lies 50 meV per atom below the crystal."]}, "run_times": {"this_property": ["r²SCAN+SOC single point with band energies, 3 runs (10 atoms, 5×5×5 k-mesh): from 4 s (bands at 27 k-points) to 10 s (bands at 64 k-points) on 16 vCPUs (AMD EPYC), summing to 20 s.", "BoltzTraP2, band interpolation and Boltzmann transport (10 atoms, 10 bands, 166 irreducible k-points): 10 s on 4 vCPUs (AMD EPYC).", "BoltzTraP2, band interpolation and search for valleys (10 atoms, 10 bands, 166 irreducible k-points): 4 s on 4 vCPUs (AMD EPYC).", "Together these used 6.3 vCPU-minutes."]}}